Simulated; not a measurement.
{"formula": "Ti10NiSnSb4", "space_group": "I422", "property": "electric field gradients and quadrupole couplings", "method": {"name": "r²SCAN", "program": "our DFT code", "known_error": "In our tests on 74 crystals, 83 quadrupole couplings of various elements lay typically 10% from the measured ones, and within 25% four times in five, though small ones can be far off."}, "notes": ["The gradients are for atoms at rest. Vzz is the tensor's principal value of largest size. A coupling is the size of eQVzz/h, for the isotope's tabulated quadrupole moment Q (Stone, IAEA, INDC(NDS)-0833, 2021). A site's number counts its element's sites in the structure's order.", "Spin–orbit coupling is left out, which can move the gradients at and beside Sn and Sb. In our tests it moved some heavy elements' by next to nothing, and Bi's in Bi₂Se₃ by over half.", "The gradient at Ni is less sure than the known error says. In our repeats of gradients over 0.3 × 10²¹ V/m² that passed our other checks, our DFT code's and VASP's sizes differed by over a quarter at 17 of 48 sites of Ni and 12 of 44 of Ir, against 4% of all others."], "caution": "Some of these results are doubtful; see the notes after them.", "values": {"sites": {"Ti1": {"Vzz_1e21_V_per_m2": -2.26, "asymmetry": 0.16, "isotope": "49Ti", "quadrupole_coupling_size_MHz": 13.5, "highest_NQR_line_MHz": 2.88}, "Ti2": {"Vzz_1e21_V_per_m2": -2.33, "asymmetry": 0.41, "isotope": "49Ti", "quadrupole_coupling_size_MHz": 13.9, "highest_NQR_line_MHz": 2.93}, "Ni": {"Vzz_1e21_V_per_m2": 3.16, "asymmetry": 0.0, "isotope": "61Ni", "quadrupole_coupling_size_MHz": 12.4, "highest_NQR_line_MHz": 6.2}, "Sn": {"Vzz_1e21_V_per_m2": 3.1, "asymmetry": 0.0}, "Sb": {"Vzz_1e21_V_per_m2": 12.6, "asymmetry": 0.7, "Vzz_axis": "at 62° to its shortest bond (to Ti)", "isotope": "121Sb", "quadrupole_coupling_size_MHz": 165, "highest_NQR_line_MHz": 45.9}}}, "structure": {"cell": {"a": 10.458, "c": 5.212}, "sites": [["Ti", "4c", 0, 0.5, 0], ["Ti", "16k", 0.0759, 0.2199, 0.2399], ["Ni", "2a", 0, 0, 0], ["Sn", "2b", 0, 0, 0.5], ["Sb", "8j", 0.1635, 0.6635, 0.25]], "relaxed_in": "r²SCAN", "starting_structure": "a calculated one, made by putting other elements into a structure from the Materials Project or the Crystallography Open Database and relaxing it with the learned potential PET-OMat"}, "ground_state": {"method": "r²SCAN", "program": "our DFT code", "energy_above_hull_meV_per_atom": 7, "magnetic_order": "none"}, "notes_on_the_results": {"notes": ["By Löwdin's projections, Sb's p orbital along the axis of Vzz holds 1.26 electrons, and the two across it 1.31 each on average. These counts move charge from anions to cations, so they compare only between sites with like neighbours, and to about 0.03 electron. In our tests an imbalance of under 0.2 electron followed the gradient poorly.", "At Ti1, Ti2, Ni and Sn, a coarser mesh of k-points may change the gradient by up to a quarter, or by 0.04 × 10²¹ V/m² where it is small."]}, "run_times": {"this_property": ["Our DFT code, r²SCAN single point with electric field gradients (16 atoms, 648 k-points): 28 s on 16 vCPUs (AMD EPYC).", "Our DFT code, r²SCAN single point with electric field gradients (16 atoms, 320 k-points): 69 s on 4 vCPUs (AMD EPYC).", "Our DFT code, r²SCAN single point (16 atoms, 320 k-points): 83 s on 4 vCPUs (AMD EPYC).", "Together these used 18 vCPU-minutes."]}}